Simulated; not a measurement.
{"step": "Mo(CH2CHCH2)4* → Mo(CH2CHCH2)3(CH2CHCH)* + H*", "covered_by": "CO*, 16 in the cell, or 9.1 a nm²", "face": "Mo(110)", "about": "Part of a network of reactions for the thermal atomic layer deposition of Mo on itself. The slab was cut from the crystal at rev-vdW-DF2's lattice (a = 3.149 Å), and is 6.7 Å thick, with its lowest 50% of atoms held. In rev-vdW-DF2's tests of this slab with Cl, CO and an adatom, a finer k-mesh than the energies' moved an energy of adsorption by up to 0.03 eV (1.5%), a wider cell (where the site was the same) by 0.02 eV (0.8%), and more held layers by 0.02 eV (0.9%), where the percentages are of those energies' mean size. ", "method": "Plane-wave PAW DFT in our DFT code. rev-vdW-DF2 made the structures and vibrations, from starts that learned potentials proposed, and r²SCAN+rVV10, optB88-vdW and RPBE are single points on those structures. optB88-vdW is close kin to rev-vdW-DF2, so their agreement shows little. RPBE has no dispersion, so it binds large fragments too weakly, to the slab and to each other. A star marks what is adsorbed. Energies are electronic, with no zero-point energy unless they say so. PET-MAD ran with D3 dispersion. The slab is Mo100, with its lowest 50 atoms held, in a cell of 1.75 nm² by 27.5 Å, with a dipole correction. Its k-mesh is 2×2 shifted for structures and 3×3 for energies, which are extrapolated from a Gaussian smearing of 0.2 eV. Each energy had a search for lower electronic states. rev-vdW-DF2's also tested for a magnet, and the other methods have spin only where it found one. In a bond or a structure the slab's atoms are marked (s) and the layer's (l), and z is from the slab's highest atom under the layer alone. Atoms count as bonded within 1.22 times the sum of their covalent radii plus 0.1 Å, and hollows of different stacking aren't told apart. Wavenumbers are with the slab held still, so by the reduced mass the stretch of a bond to one of its atoms is too low, by up to about half where that atom is much the lighter. The layer is held still too, so the stretch of a heavy atom's bond to one of its light atoms can be several times too low. The layer's copies are spectators, and whatever the equation names is added to them. Every structure has that same count, which stay whole on the slab but are arranged anew, and its energy is taken against the layer alone, as its own search arranged it, which needn't be the lowest way. What is added can squeeze the spectators into the rest of a small cell, which can cost more than on a wide face at this coverage. Only a metal atom that is added, bare or in a complex, may bond to spectators, and not if one of its ligands is their like. Any other bond to one counts as another species, and so as another step. Whether such a layer would form, or last at a process's temperature, isn't tested here. Each reactant and product is at its lowest found, in a cell of its own with the whole layer. But Mo(CH2CHCH2)4* was sought by landing the free molecule, so a lower form may lie behind a barrier. A path may pass through such a form, and the values still count from the given one.", "the_layer_alone_in_rev-vdW-DF2": {"copies_by_their_bonds": {"C to 1 Mo": 5, "C to 3 Mo": 4, "C to 2 Mo": 3, "C to 2 Mo; O to 1 Mo": 2, "C to 3 Mo; O to 1 Mo": 1, "C to 4 Mo; O to 2 Mo": 1}}, "search": "The learned potential PET-MAD began 18 scans and 40 guesses with the bonds half made, tried tops in 112 further arrangements of the spectators, and refined the lowest. A further search put DFT's top on the clean face among the spectators. DFT tried only the lowest few paths, and a lower one may exist. Moves between sites, of the spectators too, are taken to be faster than the step.", "known_errors": ["Against 15 barriers of small molecules on Ru, Rh, Ir and NiAl, derived from measurements (three are those of functionals that match molecular beams, one of them RPBE), the mean absolute error was 0.41 eV (46% of the mean size) in rev-vdW-DF2, 0.50 (55%) in r²SCAN+rVV10, 0.35 (39%) in optB88-vdW and 0.16 (18%) in RPBE. On average rev-vdW-DF2 put the 7 from the gas 0.56 eV (77%) too low, the 5 splittings on the surface 0.29 eV (31%) too low and the 3 recombinations 0.28 eV (22%) too high. In rev-vdW-DF2, 29 differences between them of over 0.2 eV (0.87 on average) were 58% off, and 86% had the right sign. So rev-vdW-DF2 missed our pass mark (0.2 eV and 25%, with differences under 50% off and 85% right in sign). RPBE met it. Trends between faces are barely tested. No measured case had a halogen, a precursor or a large ligand, or was on Mo or a silicide.", "In all 26 whole reactions that were checked against tabulated enthalpies (of metal halides, carbonyls and RuO₄), all four methods put the way from the gaseous precursor to the film too far uphill, by a mean 1.6 to 1.9 eV a molecule (47% to 57% of the mean size). Their spread doesn't show this error, and how it's shared among the steps is unknown.", "That check is of clean faces. Among spectators only two values were checked, water's binding among O on Ru and CO's barrier to burning among O on Rh (with 0.44 of a layer, against the measured 0.5), and the mean absolute error was 0.18 eV (20% of the mean size) in rev-vdW-DF2, 0.33 (37%) in r²SCAN+rVV10, 0.18 (21%) in optB88-vdW and 0.27 (30%) in RPBE. These are too few for a pass.", "A lower arrangement may exist. A fragment that is no step's reactant has seldom had such a start.", "Of 161 random states and tops on covered faces, a search twice as long from another seed found one lower by over 0.1 eV for 29 (18%), by 1.12 eV at most, and only a higher one for 25. It found one for 1 of the 2 that had none.", "In 14 random cases with no spin in the narrower cells, VASP's r²SCAN+rVV10 gave the saddles' heights over their two ends within 0.008 eV of this program's on average (1.0% of their mean size), and 0.04 eV at worst."], "outcome": "The top is a saddle that was converged on DFT's forces, with a negative curvature along its mode. DFT relaxations from its two sides gave the structures before and after it. Those could stop at 0.05 eV/Å, so either may be a shelf and no true minimum.", "top_above_the_reactants_eV": {"covered": {"rev-vdW-DF2": 0.68, "r²SCAN+rVV10": 0.74, "optB88-vdW": 0.74, "RPBE": 0.71, "range": "0.06 eV, 8% of their mean size (0.06 eV without RPBE)"}, "clean": {"rev-vdW-DF2": 0.53, "r²SCAN+rVV10": 0.66, "optB88-vdW": 0.61, "RPBE": 0.92}}, "top_above_the_free_molecule_eV": {"covered": {"rev-vdW-DF2": -0.49, "r²SCAN+rVV10": -0.8, "optB88-vdW": -0.39, "RPBE": 2.7, "range": "3.50 eV, 320% of their mean size (0.41 eV without RPBE)", "signs": "differ, but only by RPBE's"}, "clean": {"rev-vdW-DF2": -1.88, "r²SCAN+rVV10": -2.29, "optB88-vdW": -1.55, "RPBE": 0.66}}, "rates": {"about": "By transition-state theory, at kT/h over the highest in free energy of the top and the two sides, with no tunnelling, diffusion or count of equivalent paths. Where two fragments meet, a constant is per site, and is to be multiplied by both coverages. The adsorbate's atoms vibrate harmonically on a rigid slab, with imaginary modes and those under 50 cm⁻¹ raised to that, which understates the entropy of what is loosely bound. They leave out the layer's own vibrations and the entropy of its arrangements. The products apart have no energy here, so no rise to them is counted.", "°C": [200, 300, 400], "forward": {"rev-vdW-DF2_zero_point_change_to_the_top_eV": -0.13, "rev-vdW-DF2_prefactor_over_the_top_at_300_°C_per_s": "9.1e+12", "log10_rate_constant_per_s": {"rev-vdW-DF2": [7.1, 8.1, 8.9], "r²SCAN+rVV10": [6.4, 7.6, 8.4], "optB88-vdW": [6.5, 7.7, 8.5], "RPBE": [6.7, 7.9, 8.7], "range": [0.7, 0.5, 0.5], "range_without_RPBE": [0.7, 0.5, 0.5]}}, "from_the_gas": {"about": "Of an ideal gas that is trapped at every collision, and then either leaves or takes this step, on 15 sites a nm². It assumes a free way to where the path begins, which may be a ready hole in the layer, so the real chance may be orders of magnitude lower.", "collisions_per_site_and_s_at_10_Pa": [5000.0, 4500.0, 4200.0], "log10_chance_per_collision_if_the_way_in_is_free": {"rev-vdW-DF2": [0.0, 0.0, 0.0], "r²SCAN+rVV10": [0.0, 0.0, 0.0], "optB88-vdW": [0.0, 0.0, -0.1], "RPBE": [-30.6, -25.9, -22.6], "range": [30.6, 25.9, 22.6], "range_without_RPBE": [0.0, 0.0, 0.1]}}}, "in_rev-vdW-DF2": {"apart": {"Mo(CH2CHCH2)4*": "C to 3 Mo (×2); H to 1 Mo (×3); C to 1 Mo (×2); C to 2 Mo"}, "along_the_path": {"before": {"eV_against_the_top_on_the_structures_mesh": -0.68, "parting_C2–H4_Å": 1.13, "bonded": "C to 3 Mo (×2); H to 1 Mo (×3); C to 1 Mo (×2); C to 2 Mo"}, "top": {"eV_against_the_top_on_the_structures_mesh": 0.0, "parting_C2–H4_Å": 1.56, "bonded": "C to 3 Mo (×2); H to 1 Mo (×3); C to 1 Mo (×2); C to 2 Mo"}, "after": {"eV_against_the_top_on_the_structures_mesh": -0.57, "parting_C2–H4_Å": 2.26, "bonded": "C to 3 Mo (×2); H to 2 Mo; C to 1 Mo (×2); H to 1 Mo (×2); C to 2 Mo"}}, "at_the_top": {"bonds_to_the_slab_Å": {"C2–Mo(s)": [2.21, 2.33, 2.54], "H4–Mo(s)": [1.79], "C5–Mo(s)": [2.57], "C10–Mo(s)": [2.49], "H12–Mo(s)": [2.08], "C13–Mo(s)": [2.35, 2.48, 2.52], "H14–Mo(s)": [2.09], "C15–Mo(s)": [2.18, 2.68]}, "own_bonds_Å": {"Mo1–C5": 2.34, "C2–C5": 1.47, "Mo1–C7": 2.32, "C5–C7": 1.41, "Mo1–C10": 2.22, "C10–H12": 1.15, "C10–C13": 1.51, "C13–C15": 1.51, "Mo1–C18": 2.33, "Mo1–C21": 2.27, "C18–C21": 1.41, "Mo1–C23": 2.24, "C21–C23": 1.41, "Mo1–C26": 2.33, "Mo1–C29": 2.28, "C26–C29": 1.41, "Mo1–C31": 2.23, "C29–C31": 1.41}, "bader_charge_e": -0.64, "bader_charges_e": {"Mo1": 1.43, "C2": -0.52, "C5": -0.23, "C7": -0.14, "C10": -0.32, "C13": -0.34, "C15": -0.35, "C18": -0.16, "C21": -0.09, "C23": -0.19, "C26": -0.16, "C29": -0.1, "C31": -0.21}, "work_function_eV": {"the_layer_alone": 6.41, "with_it": 5.02}, "wavenumbers_cm-1": "1085i 49 55 72 100 107 128 146 163 195 202 211 229 242 281 306 311 326 335 367 369 383 388 404 411 432 453 474 484 505 517 538 544 656 674 695 712 735 759 763 804 812 892 895 900 907 916 919 923 933 941 956 964 968 972 994 1017 1019 1057 1084 1111 1165 1186 1198 1213 1221 1230 1234 1258 1343 1347 1368 1379 1382 1441 1448 1451 1490 1496 1692 2409 2617 2643 2874 2881 2961 2998 3002 3043 3054 3054 3055 3067 3074 3099 3113 3145 3147 3153", "to_the_nearest_spectators_Å": ["H28–O(l) 2.09", "H3–O(l) 2.39", "H14–C(l) 2.39"], "structure_Å": "Mo1 0.00 0.00 4.11; C2 2.14 0.65 1.55; H3 3.10 0.92 2.02; H4 2.91 -0.69 1.34; C5 1.08 1.18 2.41; H6 0.08 1.36 1.92; C7 1.32 1.85 3.64; H8 0.74 2.74 3.88; H9 2.34 1.85 4.03; C10 -0.97 -0.91 2.33; H11 -1.25 -1.94 2.57; H12 0.02 -0.94 1.75; C13 -2.11 -0.20 1.64; H14 -3.01 -0.86 1.81; C15 -2.56 1.23 1.81; H16 -1.97 1.90 2.45; H17 -3.61 1.29 2.18; C18 -2.19 -0.29 4.85; H19 -2.61 -1.27 5.07; H20 -2.73 0.27 4.08; C21 -1.46 0.44 5.80; H22 -1.18 -0.02 6.75; C23 -0.84 1.64 5.39; H24 -0.15 2.15 6.06; H25 -1.36 2.30 4.68; C26 0.01 -2.11 5.09; H27 -0.84 -2.46 5.67; H28 0.29 -2.74 4.25; C29 0.98 -1.29 5.72; H30 0.83 -0.95 6.75; C31 1.97 -0.68 4.93; H32 2.64 0.05 5.38; H33 2.37 -1.21 4.06; Mo(s) 1.03 1.57 -0.13; Mo(s) 1.97 -0.93 -0.16; Mo(s) 3.76 1.57 -0.19; Mo(s) -0.83 -1.01 -0.15; Mo(s) -3.51 -1.03 -0.22; Mo(s) -1.73 1.50 -0.19; Mo(s) -4.36 1.59 -0.15; O(l) 1.48 -2.69 2.52; O(l) 5.33 0.22 2.55; C(l) -5.39 -0.64 1.70"}}, "notes": ["In RPBE the reactant lies above the free molecule at this structure, so barriers and rates from that state mean little there."], "doubts": ["The barrier to getting through the layer from the gas has no estimate here, and may be what limits this step."], "run_times": ["a search for a fragment's layers with the learned potential PET-MAD (166 atoms): 9,360 s on 16 vCPUs (AMD EPYC).", "anneals by molecular dynamics, and relaxations with a learned potential, and not DFT (132 atoms): 78 s on one shared H100.", "relaxations with a learned potential, and not DFT (132 atoms): 2 s on one shared H100.", "rev-vdW-DF2 relaxation of a slab in our DFT code, 4 runs (132 atoms): 332 to 587 s each on 16 vCPUs (AMD EPYC, Intel Xeon).", "rev-vdW-DF2 single point on a slab in our DFT code, with a search for lower electronic states, 2 runs (132 atoms): 164 to 453 s each on 16 vCPUs (AMD EPYC, Intel Xeon).", "a search for a fragment's poses with the learned potential PET-MAD (133 atoms): 1,931 s on 16 vCPUs (AMD EPYC).", "a search for a step's saddles with the learned potential PET-MAD, 3 runs (133 to 165 atoms): 2,629 to 3,829 s each on 16 vCPUs (AMD EPYC, Intel Xeon).", "a search for a fragment's poses among spectators with the learned potential PET-MAD (165 atoms): 2,374 s on 16 vCPUs (Intel Xeon).", "rev-vdW-DF2 search for a saddle and its ends in our DFT code, with the learned potential PET-MAD choosing the steps, 3 runs (165 atoms): 3,718 to 7,445 s each on 16 vCPUs (AMD EPYC, Intel Xeon).", "a run of our DFT code that needed more memory, 2 runs (132 to 165 atoms): 203 to 356 s each on 16 vCPUs (AMD EPYC, Intel Xeon).", "rev-vdW-DF2 single point on a slab in our DFT code, with a search for lower electronic states, 2 runs (132 to 165 atoms): 528 to 1,333 s each on 32 vCPUs (Intel Xeon).", "r²SCAN+rVV10 single point on a slab in our DFT code, with a search for lower electronic states, 2 runs (132 to 165 atoms): 353 to 632 s each on 16 vCPUs (AMD EPYC, Intel Xeon).", "optB88-vdW single point on a slab in our DFT code, with a search for lower electronic states, 2 runs (132 to 165 atoms): 150 to 203 s each on 16 vCPUs (AMD EPYC, Intel Xeon).", "RPBE single point on a slab in our DFT code, with a search for lower electronic states, 2 runs (132 to 165 atoms): 243 to 350 s each on 16 vCPUs (Intel Xeon).", "rev-vdW-DF2 relaxation of a held top in our DFT code, with the learned potential PET-MAD choosing the steps (165 atoms): 731 s on 16 vCPUs (Intel Xeon).", "rev-vdW-DF2 force constants of an adsorbate by finite differences in our DFT code, 6 runs (165 atoms): 1,800 to 2,826 s each on 16 vCPUs (Intel Xeon)."]}